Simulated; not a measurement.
{"material": "TiGa₃ on GaN(0001)", "family": "contacts to nitride semiconductors", "design": {"semiconductor": "GaN", "face": "(0001)", "contact": "TiGa3"}, "name": "TiGa₃ on GaN(0001)", "semiconductor": "GaN", "semiconductor_face": "(0001)", "contact": "TiGa3", "contact_structure": "relaxed from COD 1533859", "contact_space_group": "I4/mmm", "spin": "none, so any magnetic order is left out", "terminating_element": null, "segregated_element": null, "method": "Periodic cells of alternating semiconductor and contact, each with two interfaces and its own orientation of the contact, which takes the strain. The learned potential PET-MAD chose each cell's endings and arrangement. Our DFT code then relaxed all but the semiconductor's middle in r²SCAN (PAW, 480 eV). A barrier joins r²SCAN's Fermi level to the bulk's HSE06 band edges through the electrostatic potential in that middle, with spin–orbit coupling in the valence edge. It is the named face's, and the interface energy is the mean of that face's and the opposite one's. The interface energy is against the bulk semiconductor and the strained contact, whose strain energy is the learned potential's, at the chemical potentials given, which are in the middle of any range that is left free, and against the pure element for any added atoms. That with no reservoir has each cell at the potentials that favour it least, of those that the two crystals allow. A relaxation has settled once its forces are under 0.12 eV/Å and the next step promises under 0.03 eV, or once they are under 0.35 eV/Å and two steps have gained under 0.03 eV.", "check_against_measurements": {"summary": "This method failed its comparison with measurements on such contacts. Against published electron barriers of 13 contacts on GaN and AlN, it was 1.16 eV off (root mean square), though studies of n-type and p-type layers differ by more than that among themselves. Within one study, the difference between two contacts was 1.00 eV off, which is worse than the 0.42 eV of predicting none. AlGaN₂, BN, most compounds and interface energies are unchecked. That comparison came before the search was made to favour stoichiometric faces, and a rerun of most of its cases was still worse than predicting none. The calculated gaps of GaN and AlN are 3.15 and 5.61 eV, against a measured 3.43 (Liu et al., MRS Proceedings) and 6.02 (Physical Review B 82, 075208, 2010). So these values are this method's, and aren't known to be a real contact's.", "properties": {}}, "notes": ["with one cell, the barrier is that of the arrangement found, and another search could give a different one", "on this polar face the barrier is rough, as the potential's slope in the semiconductor's middle is followed in a straight line to the face", "every interface is clean and at 0 K; the search lets the outer 3 to 4 Å of each crystal mix, which for a reactive metal can take up most or all of the contact, as that may be only 11 Å thick", "the search is short and can miss the lowest arrangement, and the barriers have no image lowering or band bending", "the k-mesh is shifted to leave out the zone's centre, so states at a band's very edge aren't sampled; a negative barrier means that the Fermi level lies in the band, and its size is rough", "VASP supplied the band edges' small steps from the k-mesh to the true extrema, and the spin–orbit shift", "in choosing the cells, any more or less N than a stoichiometric face has was priced at whichever end of the semiconductor's range of chemical potentials favours it least", "the search could add or remove outer atoms, so the element that meets the contact needn't be the one that usually ends this face"], "electron_barrier_eV": 0.32, "hole_barrier_eV": 2.83, "hse06_band_gap_eV": 3.15, "interface_energy_J_per_m2": 0.56, "interface_energy_with_no_reservoir_J_per_m2": 0.9, "values_are": "means over the cells", "cells_without_a_result": 0, "barrier_standard_error_eV": 0.27, "barrier_standard_error_is": "from the 0.27 eV by which such a contact's cells usually scatter", "chemical_potentials_against_the_elements_eV": {"Ga": -0.27, "N": -1.04, "Ti": -0.8}, "cells": [{"contact_face": "(001)", "contact_strains_percent": [3.8, -0.1], "area_angstrom2": 44.0, "formula": "Ga79N50Ti12", "electron_barrier_eV": 0.32, "hole_barrier_eV": 2.83, "interface_energy_J_per_m2": 0.56, "rough_electron_barrier_at_the_opposite_face_eV": 0.4, "k_mesh": [6, 4, 1], "largest_force_eV_per_angstrom": 0.076, "relaxation_settled": true, "thickest_mixed_layer_angstrom": 0.0, "contact_atoms": 46, "contact_atoms_over_3.6_angstrom_from_the_semiconductors": 30, "structure_from_the_learned_potential": {"lattice_angstrom": [[0.0, 5.523, 0.0], [-7.971, -2.761, 0.0], [3.961, 3.479, 41.163]], "species": ["Ga", "Ga", "Ga", "Ti", "Ti", "Ti", "Ga", "Ga", "Ga", "Ga", "Ga", "N", "N", "N", "N", "N", "Ga", "Ga", "Ga", "Ga", "Ga", "N", "N", "N", "N", "N", "Ga", "Ga", "Ga", "Ga", "Ga", "N", "N", "N", "N", "N", "Ga", "Ga", "Ga", "Ga", "Ga", "N", "N", "N", "N", "N", "Ga", "Ga", "Ga", "Ga", "Ga", "N", "N", "N", "N", "N", "Ga", "Ga", "Ga", "Ga", "Ga", "N", "N", "N", "N", "N", "Ga", "Ga", "Ga", "Ga", "Ga", "N", "N", "N", "N", "N", "Ga", "Ga", "Ga", "Ga", "Ga", "N", "N", "N", "N", "N", "Ga", "Ga", "Ga", "Ga", "Ga", "N", "N", "N", "N", "N", "Ga", "Ga", "Ga", "Ga", "Ga", "N", "N", "N", "N", "N", "Ti", "Ti", "Ti", "Ga", "Ga", "Ga", "Ga", "Ga", "Ga", "Ga", "Ga", "Ti", "Ti", "Ti", "Ga", "Ga", "Ga", "Ga", "Ga", "Ga", "Ga", "Ga", "Ga", "Ti", "Ti", "Ti", "Ga", "Ga", "Ga", "Ga", "Ga", "Ga", "Ga", "Ga", "Ga"], "cartesian_positions_angstrom": [[-2.368, 4.118, -14.792], [-7.658, -1.509, -14.757], [-5.036, 1.488, -14.712], [-5.004, -1.248, -14.692], [-7.703, 1.22, -14.698], [-2.356, 1.35, -14.731], [-6.365, -0.002, -12.682], [-1.409, 2.641, -12.675], [-3.371, 0.102, -12.673], [-0.124, -0.213, -12.602], [-4.635, 2.987, -12.577], [-6.367, -0.002, -10.719], [-0.01, 0.002, -10.694], [-4.76, 2.767, -10.678], [-3.208, 0.002, -10.715], [-1.573, 2.76, -10.72], [-6.37, 1.837, -10.061], [-3.161, 1.837, -10.048], [-4.785, -0.904, -10.021], [-7.957, -0.916, -10.045], [-1.616, 4.595, -10.055], [-6.373, 1.842, -8.123], [-3.18, 1.841, -8.112], [-4.782, -0.918, -8.096], [-7.965, -0.919, -8.111], [-1.597, 4.603, -8.117], [-4.779, 2.76, -7.455], [-7.969, 2.761, -7.46], [-6.376, 0.005, -7.448], [-1.589, 2.764, -7.452], [-3.184, 0.003, -7.447], [-6.376, 0.002, -5.512], [-3.185, 0.001, -5.512], [-4.782, 2.761, -5.516], [0.002, 0.0, -5.52], [-1.593, 2.762, -5.515], [0.001, 1.841, -4.862], [-4.781, -0.92, -4.862], [-6.376, 1.843, -4.862], [-1.591, 4.603, -4.862], [-3.187, 1.842, -4.861], [0.0, 1.841, -2.917], [-4.783, -0.92, -2.917], [-6.377, 1.841, -2.917], [-1.594, 4.602, -2.917], [-3.188, 1.841, -2.917], [-6.377, 0.0, -2.277], [-3.188, 0.0, -2.277], [-4.783, 2.761, -2.277], [0.0, 0.0, -2.277], [-1.594, 2.761, -2.277], [-6.377, 0.0, -0.32], [-3.188, 0.0, -0.32], [-4.783, 2.761, -0.32], [0.0, 0.0, -0.32], [-1.594, 2.761, -0.32], [0.0, 1.841, 0.32], [-4.783, -0.92, 0.32], [-6.377, 1.841, 0.32], [-1.594, 4.602, 0.32], [-3.188, 1.841, 0.32], [0.0, 1.841, 2.277], [-4.783, -0.92, 2.277], [-6.377, 1.841, 2.277], [-1.594, 4.602, 2.277], [-3.188, 1.841, 2.277], [-6.377, 0.0, 2.917], [-3.188, 0.0, 2.917], [-4.783, 2.761, 2.917], [0.0, 0.0, 2.917], [-1.594, 2.761, 2.917], [-6.378, -0.001, 4.88], [-3.19, -0.001, 4.88], [-4.784, 2.76, 4.88], [-0.002, -0.001, 4.88], [-1.596, 2.76, 4.88], [-0.001, 1.84, 5.5], [-4.784, -0.922, 5.5], [-6.378, 1.84, 5.499], [-1.595, 4.601, 5.499], [-3.189, 1.84, 5.499], [-6.379, 1.839, 7.468], [-3.192, 1.839, 7.469], [-1.596, 4.6, 7.469], [-4.785, -0.922, 7.471], [-0.003, 1.839, 7.471], [-0.002, -0.003, 8.078], [-4.786, 2.758, 8.078], [-3.189, -0.001, 8.077], [-1.598, 2.76, 8.077], [-6.38, -0.0, 8.078], [-0.004, -0.005, 10.057], [-4.787, 2.756, 10.056], [-1.603, 2.759, 10.058], [-3.188, -0.002, 10.058], [-6.381, -0.002, 10.057], [-0.006, 1.836, 10.648], [-4.784, -0.926, 10.648], [-3.197, 1.839, 10.657], [-1.593, 4.601, 10.658], [-6.381, 1.843, 10.67], [-0.01, 1.847, 12.626], [-4.78, -0.916, 12.626], [-6.381, 1.828, 12.644], [-1.607, 4.587, 12.649], [-3.182, 1.824, 12.649], [-6.381, 0.002, 13.333], [-3.201, -0.002, 13.388], [-1.59, 2.759, 13.386], [-7.966, 2.744, 13.427], [-4.798, 2.742, 13.426], [-7.702, 0.635, 15.732], [-5.049, 0.644, 15.729], [-2.438, 3.627, 15.779], [-2.337, 0.866, 15.776], [-7.669, -2.091, 15.834], [-5.077, 3.44, 15.833], [-3.73, -0.689, 17.864], [-6.371, 2.053, 17.868], [-1.046, 2.072, 17.864], [-3.715, 2.072, 17.838], [-6.374, -0.683, 17.926], [-1.06, 4.835, 17.838], [-5.037, 3.46, 20.015], [-7.709, 0.706, 20.013], [-2.375, 0.687, 20.004], [-2.392, 3.449, 20.003], [-5.035, 0.715, 20.018], [-7.698, -2.065, 20.021], [-3.715, 2.066, 22.157], [-6.373, -0.678, 22.158], [-1.06, 4.853, 22.16], [-3.716, -0.691, 22.155], [-6.373, 2.083, 22.164], [-1.058, 2.09, 22.163], [-5.038, 0.656, 24.306], [-7.706, -2.025, 24.314], [-2.385, 3.464, 24.296], [-2.383, 0.698, 24.32], [-5.04, 3.414, 24.302], [-7.703, 0.753, 24.306]]}, "structure_relaxed_in_r2scan": {"lattice_angstrom": [[0.0, 5.523, 0.0], [-7.971, -2.761, 0.0], [3.987, 3.46, 41.151]], "species": ["Ga", "Ga", "Ga", "Ti", "Ti", "Ti", "Ga", "Ga", "Ga", "Ga", "Ga", "N", "N", "N", "N", "N", "Ga", "Ga", "Ga", "Ga", "Ga", "N", "N", "N", "N", "N", "Ga", "Ga", "Ga", "Ga", "Ga", "N", "N", "N", "N", "N", "Ga", "Ga", "Ga", "Ga", "Ga", "N", "N", "N", "N", "N", "Ga", "Ga", "Ga", "Ga", "Ga", "N", "N", "N", "N", "N", "Ga", "Ga", "Ga", "Ga", "Ga", "N", "N", "N", "N", "N", "Ga", "Ga", "Ga", "Ga", "Ga", "N", "N", "N", "N", "N", "Ga", "Ga", "Ga", "Ga", "Ga", "N", "N", "N", "N", "N", "Ga", "Ga", "Ga", "Ga", "Ga", "N", "N", "N", "N", "N", "Ga", "Ga", "Ga", "Ga", "Ga", "N", "N", "N", "N", "N", "Ti", "Ti", "Ti", "Ga", "Ga", "Ga", "Ga", "Ga", "Ga", "Ga", "Ga", "Ti", "Ti", "Ti", "Ga", "Ga", "Ga", "Ga", "Ga", "Ga", "Ga", "Ga", "Ga", "Ti", "Ti", "Ti", "Ga", "Ga", "Ga", "Ga", "Ga", "Ga", "Ga", "Ga", "Ga"], "cartesian_positions_angstrom": [[-2.388, 4.148, -14.558], [-7.659, -1.498, -14.656], [-5.093, 1.506, -14.631], [-5.013, -1.22, -14.678], [-7.734, 1.231, -14.672], [-2.393, 1.387, -14.66], [-6.385, -0.022, -12.68], [-1.345, 2.616, -12.643], [-3.431, 0.152, -12.641], [-0.263, -0.198, -12.605], [-4.492, 2.988, -12.603], [-6.372, -0.009, -10.699], [-0.026, 0.003, -10.684], [-4.748, 2.766, -10.684], [-3.216, -0.001, -10.679], [-1.571, 2.76, -10.68], [-6.373, 1.84, -10.098], [-3.164, 1.834, -10.043], [-4.792, -0.916, -10.028], [-7.96, -0.919, -10.039], [-1.62, 4.593, -10.046], [-6.374, 1.843, -8.128], [-3.183, 1.84, -8.091], [-4.785, -0.921, -8.083], [-7.966, -0.922, -8.091], [-1.599, 4.601, -8.094], [-4.784, 2.757, -7.462], [-7.967, 2.757, -7.467], [-6.377, 0.008, -7.459], [-1.591, 2.76, -7.454], [-3.188, -0.0, -7.451], [-6.377, 0.003, -5.508], [-3.188, -0.0, -5.502], [-4.783, 2.76, -5.51], [0.002, -0.002, -5.512], [-1.593, 2.761, -5.504], [0.001, 1.84, -4.87], [-4.783, -0.921, -4.87], [-6.377, 1.841, -4.867], [-1.592, 4.602, -4.868], [-3.189, 1.841, -4.868], [0.0, 1.841, -2.917], [-4.783, -0.92, -2.917], [-6.377, 1.841, -2.917], [-1.594, 4.602, -2.917], [-3.188, 1.841, -2.917], [-6.377, 0.0, -2.277], [-3.188, 0.0, -2.277], [-4.783, 2.761, -2.277], [0.0, 0.0, -2.277], [-1.594, 2.761, -2.277], [-6.377, 0.0, -0.32], [-3.188, 0.0, -0.32], [-4.783, 2.761, -0.32], [0.0, 0.0, -0.32], [-1.594, 2.761, -0.32], [0.0, 1.841, 0.32], [-4.783, -0.92, 0.32], [-6.377, 1.841, 0.32], [-1.594, 4.602, 0.32], [-3.188, 1.841, 0.32], [0.0, 1.841, 2.277], [-4.783, -0.92, 2.277], [-6.377, 1.841, 2.277], [-1.594, 4.602, 2.277], [-3.188, 1.841, 2.277], [-6.377, 0.0, 2.917], [-3.188, 0.0, 2.917], [-4.783, 2.761, 2.917], [0.0, 0.0, 2.917], [-1.594, 2.761, 2.917], [-6.378, -0.002, 4.873], [-3.189, -0.002, 4.872], [-4.784, 2.76, 4.872], [-0.001, -0.002, 4.872], [-1.595, 2.76, 4.872], [-0.002, 1.839, 5.507], [-4.783, -0.922, 5.507], [-6.378, 1.84, 5.506], [-1.595, 4.6, 5.506], [-3.19, 1.839, 5.506], [-6.379, 1.839, 7.463], [-3.192, 1.838, 7.461], [-1.595, 4.599, 7.461], [-4.783, -0.924, 7.463], [-0.004, 1.837, 7.463], [-0.003, -0.004, 8.097], [-4.784, 2.757, 8.097], [-3.188, -0.002, 8.095], [-1.599, 2.759, 8.095], [-6.379, -0.003, 8.093], [-0.005, -0.005, 10.056], [-4.785, 2.757, 10.056], [-1.603, 2.759, 10.052], [-3.185, -0.002, 10.05], [-6.38, -0.003, 10.046], [-0.007, 1.837, 10.679], [-4.782, -0.923, 10.679], [-3.195, 1.837, 10.691], [-1.595, 4.598, 10.692], [-6.38, 1.841, 10.69], [-0.012, 1.85, 12.624], [-4.779, -0.909, 12.621], [-6.382, 1.819, 12.634], [-1.619, 4.581, 12.654], [-3.176, 1.819, 12.653], [-6.383, 0.014, 13.35], [-3.213, 0.008, 13.428], [-1.578, 2.766, 13.424], [-7.966, 2.743, 13.469], [-4.802, 2.749, 13.461], [-7.702, 0.651, 15.671], [-5.051, 0.65, 15.675], [-2.439, 3.698, 15.752], [-2.318, 0.939, 15.744], [-7.665, -2.096, 15.836], [-5.071, 3.428, 15.83], [-3.717, -0.686, 17.866], [-6.363, 2.028, 17.864], [-1.051, 2.076, 17.866], [-3.707, 2.075, 17.804], [-6.371, -0.698, 17.859], [-1.054, 4.837, 17.803], [-5.04, 3.473, 20.029], [-7.699, 0.723, 20.016], [-2.372, 0.692, 20.01], [-2.39, 3.457, 20.015], [-5.034, 0.723, 20.021], [-7.693, -2.047, 20.032], [-3.712, 2.084, 22.17], [-6.367, -0.675, 22.182], [-1.057, 4.854, 22.171], [-3.715, -0.678, 22.157], [-6.37, 2.088, 22.176], [-1.053, 2.092, 22.157], [-5.043, 0.656, 24.324], [-7.702, -2.014, 24.329], [-2.387, 3.465, 24.297], [-2.382, 0.7, 24.309], [-5.056, 3.432, 24.322], [-7.693, 0.738, 24.317]]}}], "notes_on_the_results": {"notes": ["the search could add or remove atoms at the chemical potentials given, as if from a reservoir, and the interface energy includes what that gained; had the two crystals been their only source, with pure elements left over, the same cells would give 0.90 J/m², or less if those elements reacted in turn"]}, "run_times": ["structure search with the learned potential PET-MAD (141 atoms): 804 s on 16 vCPUs (AMD EPYC).", "r²SCAN relaxation in our DFT code (141 atoms): 489 s on 16 vCPUs (Intel Xeon).", "r²SCAN single point in our DFT code (141 atoms): 1,924 s on 16 vCPUs (Intel Xeon)."]}